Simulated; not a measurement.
{"material": "amorphous In₅₂Ga₃₆Sn₁₂ oxide", "family": "amorphous oxide semiconductors", "design": {"base": "In", "second": "Sn", "second_percent": 12, "third": "Ga", "third_percent": 36, "fourth": null, "fourth_percent": 0}, "nominal_atomic_percent": {"Ga": 14.06, "In": 20.31, "O": 60.94, "Sn": 4.69}, "method": "The learned potential PET-MAD-S 1.6 cooled 6 melts of about 99 atoms (starting temperature 3300 to 3700 K) at 73 to 82 K/ps, with its pressure corrected to DFT's, to 45% of their starting temperature, and then to 300 K in a few ps. r²SCAN+rVV10 then relaxed each glass's atoms and volume at 0 K. Springs kept the hot anions from pairing. So fast a quench leaves more disorder than a real glass has, and the composition may really crystallise or unmix. VASP then calculated the cells in r²SCAN+rVV10 at one k-point, without spin. A cell counts as relaxed if no force is over 0.15 eV/Å. A learned potential proposes how the ions follow a strain or a field, and directions in which it slides are pinned. That can leave one cell's modulus a fifth too high. The moduli are Voigt's averages, an upper bound. Neighbours are counted within 1.32 times the cation's usual distance to its three nearest anions, and their means are over the cations. The mean bond length averages each kind of bond's median. The formation energy is from the elements' crystals and molecules, whose runs had their own cutoff and k-meshes, with no correction. The electrons' responses are plain r²SCAN's. ε∞ is from our DFT code, by perturbation theory on a 3×3×3 mesh, with the cells as VASP had relaxed them. The ions' part of κ is VASP's, with Born charges from a finite field at one k-point. The spectrum is VASP's, of independent electrons on a 3×3×3 mesh, with the empty bands raised by HSE06's shift. Tauc's line is fitted where α is 30,000 to 200,000 per cm, and no gap is given where it ends well below the cells' lowest transitions. The index is at 633 nm, from our DFT code's ε∞, with that spectrum's dispersion.", "check_against_measurements": {"summary": "Against measurements on dense films and bulk glasses of oxides and oxynitrides, this method's mean error, and its root-mean-square error in a change, were: density 1% low and 5% (45 cases); Young's modulus 18% low and 21% (29 cases); index 1% high and 3% (34 cases); dielectric constant κ 3% low and 37% (76 cases); Tauc gap 13% low and 23% (31 cases, and 1 with no value). Over amorphous materials of all sorts, they were 1% high and 2% for 50 bond lengths, and 1% high and 13% for 53 coordination numbers. No formation energy or thermal conductivity was compared. Those cases had ε∞ from VASP's finite field at one k-point, so the index and κ with our DFT code's ε∞ haven't been compared with measurements.", "properties": {"density": {"bar": "met", "least_change_taken_as_resolved": "12%"}, "Young's modulus": {"bar": "missed, with an error in a change of 21% (23% among films), against a bar of 11% and 64% for predicting no change", "least_change_taken_as_resolved": "26%"}, "refractive index": {"bar": "missed, with an error in a change of 4.1% among films, against a bar of 3.5% and 19% for predicting no change", "least_change_taken_as_resolved": "7%"}, "dielectric constant κ": {"bar": "missed, with an error in a change of 37% (45% among films), against a bar of 15% and 90% for predicting no change", "least_change_taken_as_resolved": "57%"}, "mean bond length": {"bar": "missed, with an error in a change of 2.7% among films, against a bar of 2% and 22% for predicting no change", "least_change_taken_as_resolved": "4%"}, "mean coordination number": {"bar": "missed, with an error in a change of 13% (15% among films), against a bar of 10% and 69% for predicting no change", "least_change_taken_as_resolved": "17%"}}}, "density_g_per_cm3": {"mean": 6.291, "standard_error": 0.058, "cells": 6}, "youngs_modulus_gpa": {"mean": 113.415, "standard_error": 4.834, "cells": 6}, "refractive_index": {"mean": 2.086, "standard_error": 0.009, "cells": 4}, "static_dielectric_constant": {"mean": 14.46, "standard_error": 0.32, "cells": 4}, "mean_coordination": {"mean": 5.254, "standard_error": 0.047, "cells": 6}, "mean_bond_length_angstrom": {"mean": 2.057, "standard_error": 0.003, "cells": 6}, "formation_energy_ev_per_atom": {"mean": -1.861, "standard_error": 0.003, "cells": 6}, "reuss_lower_bound_on_youngs_modulus_gpa": 101.935, "neighbours": {"Ga": {"O": {"number": 4.571, "median_distance_angstrom": 1.89}}, "In": {"O": {"number": 5.6, "median_distance_angstrom": 2.15}}, "O": {"Ga": {"number": 1.061, "median_distance_angstrom": 1.89}, "In": {"number": 1.856, "median_distance_angstrom": 2.15}, "Sn": {"number": 0.45, "median_distance_angstrom": 2.063}}, "Sn": {"O": {"number": 5.821, "median_distance_angstrom": 2.063}}}, "notes_on_the_results": {"remarks": ["HSE06's highest filled and lowest empty levels at Γ, which may be a defect's, lie 2.56, 2.36, 2.47, 2.64 eV apart in the cells. It puts the six levels on each side of the gap 1.12 eV further apart, on average, than r²SCAN does.", "No Tauc gap is given, since the fitted line ends below the cells' lowest transitions.", "The cells' own indices are 2.075, 2.109, 2.094, 2.067, and those cells' mean density is 6.294 g/cm³."]}, "run_times": ["r²SCAN response to a field in our DFT code, 4 runs (97 to 100 atoms): 27 to 31 s each on one H100."]}